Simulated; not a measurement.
{"formula": "C7H8CuIN2O", "space_group": "P-1", "property": "band gap", "method": {"name": "HSE06, without phonons or spin–orbit coupling, but for the values that name the coupling", "program": "dft", "known_error": "In our tests on 80 compounds of Cu or Ag, HSE06 missed the measured gap by 0.35 eV on average, and was usually too narrow."}, "notes": ["The change that spin–orbit coupling makes to the gap is from HSE06 made self-consistent with it.", "Coordinates of k are in the reciprocal axes of the conventional cell.", "The remaining notes are on the crystal's structure and ground state.", "r²SCAN binds monovalent Cu in halides too weakly against divalent Cu and the metal, by 0.3 to 0.5 eV for each Cu atom in our tests against measurement. So it makes the real CuCl, CuBr and CuI unstable, and halides with less Cu too stable."], "values": {"band_gap_eV": 2.8, "gap_type": "indirect", "valence_top_at": "zone-boundary point k = (0.5, −0.5, 0)", "conduction_bottom_at": "zone-boundary point k = (0, 0.5, −0.5)", "least_direct_gap_eV": 2.84, "least_direct_gap_at": "zone-boundary point k = (0.5, −0.5, 0)", "band_gap_with_spin_orbit_eV": 2.75, "least_direct_gap_with_spin_orbit_eV": 2.79}, "structure": {"cell": {"a": 7.392, "b": 7.89, "c": 8.77, "alpha": 111.71, "beta": 99.87, "gamma": 107.61}, "sites": [["N", "2i", 0.1653, 0.133, 0.4091], ["N", "2i", 0.2528, 0.6338, 0.706], ["H", "2i", 0.0388, 0.7447, 0.1802], ["H", "2i", 0.104, 0.6895, 0.52], ["H", "2i", 0.205, 0.2725, 0.9099], ["H", "2i", 0.1276, 0.2538, 0.6997], ["H", "2i", 0.1907, 0.0747, 0.0474], ["H", "2i", 0.3607, 0.881, 0.1373], ["H", "2i", 0.3907, 0.1286, 0.5404], ["H", "2i", 0.396, 0.6018, 0.9113], ["Cu", "2i", 0.3073, 0.4264, 0.5296], ["C", "2i", 0.0034, 0.9829, 0.7138], ["C", "2i", 0.0784, 0.2034, 0.7922], ["C", "2i", 0.1209, 0.8868, 0.7748], ["C", "2i", 0.1529, 0.7315, 0.6574], ["C", "2i", 0.2031, 0.9479, 0.9514], ["C", "2i", 0.2991, 0.842, 0.0017], ["C", "2i", 0.3191, 0.6858, 0.8763], ["O", "2i", 0.2599, 0.0246, 0.4586], ["I", "2i", 0.3392, 0.5466, 0.2857]], "relaxed_in": "r²SCAN+rVV10", "starting_structure": "a measured one from the Crystallography Open Database"}, "ground_state": {"method": "r²SCAN+rVV10", "program": "dft", "energy_above_hull_meV_per_atom": 277, "band_gap_eV": 1.71, "band_gap_with_spin_orbit_eV": 1.69, "magnetic_order": "none"}, "run_times": {"this_property": ["HSE06 single point with band energies (40 atoms, 3×3×3 k-mesh, bands at 7 k-points): 30 s on 32 vCPUs (AMD EPYC).", "HSE06 single point with band energies (40 atoms, 12 k-points, bands at 1 k-point): 23 s on 16 vCPUs (AMD EPYC).", "HSE06+SOC single point with band energies (40 atoms, 12 k-points, bands at 1 k-point): 1.9 min on 32 vCPUs (AMD EPYC).", "Together these used 82 vCPU-minutes."]}}